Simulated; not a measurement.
{"formula": "GeS2", "space_group": "Fdd2", "property": "surface energy and band edges", "of": {"face": "(0 1 0)", "terminations": ["Ge, with S at 0.48 Å beneath it as cut", "S, with S at 1.19 Å and Ge at 2.05 Å beneath it as cut"]}, "method": {"name": "r²SCAN+rVV10 on a slab", "program": "dft"}, "notes": ["The cut breaks 4.9 Ge–S (2.23 Å) bonds per nm², for the two new faces together.", "The slab's two sides differ, so its energy and stress are their means, and any pair of numbers is in the order of the terminations.", "The slab is bare and stoichiometric. A learned potential (PET-OMat) chose its cut.", "The remaining notes are on the crystal's structure and ground state.", "The gap in r²SCAN+rVV10 is typically 20 to 30% too narrow, by our tests."], "caution": "Some of these results are doubtful; see the notes after them.", "values": {"mean_surface_energy_J_per_m2": null, "ionisation_energy_eV": null, "electron_affinity_eV": null}, "structure": {"cell": {"a": 11.761, "b": 22.524, "c": 6.886}, "sites": [["Ge", "8a", 0, 0, 0], ["Ge", "16b", 0.1242, 0.1124, 0.2664], ["S", "16b", 0.0498, 0.4258, 0.3033], ["S", "16b", 0.0596, 0.3716, 0.8174], ["S", "16b", 0.0908, 0.2712, 0.4115]], "relaxed_in": "r²SCAN+rVV10", "starting_structure": "a calculated one from the Materials Project", "slab": {"atoms": 54, "thickness_A": 33.8, "surface_cell": {"a": 6.81, "b": 6.81, "gamma": 119.3}}}, "ground_state": {"method": "r²SCAN+rVV10", "program": "dft", "energy_above_hull_meV_per_atom": 6, "magnetic_order": "none"}, "notes_on_the_results": {"notes": ["As cut, the slab has an electric field inside, from a polar cut or from charge that passes between its sides, and it wasn't relaxed. Another termination of this face needn't have one. Such a field tilts a slab's levels, and makes its energy depend on its thickness. So its figures are unreliable, and none is given as a value.", "The remaining notes are on the crystal's structure and ground state.", "The crystal lies 6 meV per atom above another structure of this formula, a measured one (COD 1528803) in space group I-42d."], "on_the_method": {"known_error": "None applies, since it gives no value."}}, "run_times": {"this_property": ["The learned potential PET-OMat, first guess at the structure, which DFT may not use (18 atoms): 9 s on 4 vCPUs (Intel Xeon).", "The learned potential PET-OMat, screening and relaxations of candidate slabs, 3 runs (at most 128 atoms): from 71 s (1 face) to 8.6 min (13 faces) on 16 vCPUs, summing to 12 min.", "r²SCAN+rVV10 single point, 20 runs: from 15 s (36 atoms, 4 k-points, cell with vacuum) to 7.2 min (108 atoms, 40 k-points, cell with vacuum) on 16 vCPUs, summing to 30 min.", "r²SCAN+rVV10 single point, 4 runs: from 9 s (18 atoms, 3×3×3 k-mesh) to 71 s (36 atoms, 6 k-points, cell with vacuum) on 4 vCPUs, summing to 2.1 min.", "r²SCAN+rVV10 relaxation in a fixed cell (36 atoms, 6 k-points, cell with vacuum, 8 steps): 5 s on one H100 GPU.", "r²SCAN+rVV10 relaxation in a fixed cell, 5 runs (6 k-points, cell with vacuum): from 43 s (54 atoms, 6 steps) to 4.0 min (108 atoms, 12 steps) on 16 vCPUs (AMD EPYC), summing to 9.5 min.", "r²SCAN+rVV10 single point with band energies, 3 runs (6 k-points, bands at 17 k-points, cell with vacuum): from 62 s (54 atoms) to 3.1 min (108 atoms) on 16 vCPUs (AMD EPYC), summing to 5.7 min.", "r²SCAN+rVV10 single point with band energies, 2 runs (18 atoms, bands at 1 k-point): 9 s (15 k-points) and 12 s (20 k-points) on 4 vCPUs (AMD EPYC).", "HSE06 single point with band energies (18 atoms, 20 k-points, bands at 6 k-points): 40 s on 16 vCPUs (AMD EPYC).", "HSE06 single point, 2 runs (4 k-points, cell with vacuum): 5.3 min (36 atoms) and 26 min (54 atoms) on 16 vCPUs (AMD EPYC).", "Together these used 24 vCPU-hours and 5 s of an H100.", "These runs were for 5 cuts of its faces together."]}}